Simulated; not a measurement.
{"property": "capture of carriers at a defect's level", "host": "monoclinic HfO₂", "formula": "HfO2", "space_group": "P2_1/c", "defect": "N on a site of O next to an interstitial H", "symbol": "N_O–H_i", "level": "(+3/+2)", "lies_on": "site 2 of O's 2 kinds (3 Hf at a mean 2.08 Å in the crystal)", "method": "Every value is calculated by DFT, and not measured, in our plane-wave PAW DFT code. Each is under its method's name: the screened hybrid HSE06; DD-r²SCAN, which is r²SCAN with a share of 1/ε∞ = 0.22 of unscreened exact exchange; the middle-range hybrid HISS; or plain r²SCAN, whose gap is too narrow. The cell has 144 sites, on r²SCAN's lattice, with one mean-value k-point and smooth cutoffs centred on 510 eV (HSE06 and HISS) and 540 eV (DD-r²SCAN and r²SCAN). Each charge's start came from a search of many sites, shapes and spins in r²SCAN and HSE06, on an earlier build. HSE06 relaxed those starts. To find two states that a downhill path joins, one charge's structure is then given the other charge and relaxed. Each method relaxed both states at those spins, and followed each along the line through the minima, with closed shells kept unpolarised. Lower electronic states were searched for at both minima's structures, and not at the other points. The points take a looser SCF tolerance than the default, which moved a test's energy by under 0.2 meV. Where the carrier leaves its orbital on the defect, the difference of the two curves is extended as a straight line. Levels have Kumagai and Oba's correction (Phys. Rev. B 89, 195205), and count from that method's own band edges. The ions beyond the cell are added, as a second vibration that a point charge displaces, to the relaxation energies, Huang–Rhys factors, light, barriers and cross-sections. Cross-sections follow Alkauskas, Yan and Van de Walle (Phys. Rev. B 90, 075202), on each method's anharmonic curves. All take HSE06's electron–phonon coupling with the bands within 26 meV of the edge, uncorrected for the cell's charge, and a point charge's Sommerfeld factor at HSE06's harmonic mean mass. That analysis is by our own code. There is no spin–orbit coupling, dispersion term, vibrational entropy or narrowing of the gap by vibrations.", "lab_check": {"result": "This kind missed most of the marks that were set before it was compared with measurements. Only its levels passed. The figures are HSE06's, mostly for Si, Ge and GaN, and no gate oxide or silicon nitride was checked.", "levels": "Passed in HSE06 and DD-r²SCAN, and missed in the other two. 55 of 57 were found, and missed by 0.13 eV on average (10% of the gap), and by up to 0.67. DD-r²SCAN's missed by 0.13, HISS's by 0.18 and r²SCAN's by 0.28. Differences within a host missed by 0.14 eV, which is 90% of their mean size, though those over 0.2 eV had the right sign in 93% of pairs. The only three in oxides (Ga₂O₃ and ZnO) were all about 0.4 eV too shallow (34 to 71% of their depth). HSE06's gaps of GaN and AlN are 8% too narrow, and the other hybrids' 5 to 16% too wide. Oxides' gaps may be further off.", "relaxation_energies": "Missed. 20 were too large by 0.17 eV on average (53% of the measured mean), as an offset and not a factor, and the other hybrids' were larger still. In GaN about 0.07 eV of that comes from how the measured ones are defined. Changes within a host were good to 28%, and those over 0.1 eV had the right sign in 96% of pairs. Ten phonon energies were 37% too low, largely as they leave out the ions beyond the cell.", "light": "Missed. All 16 energies were too low, by 0.45 eV on average (17%; DD-r²SCAN's missed by 12% and HISS's by 11%) and by up to 1.3 in ZnO, though changes over 0.2 eV within a host all had the right sign. Ten widths in GaN were within 11% on average, but their order was unreliable.", "cross_sections": "Missed badly. 30 of 44 got a value. The 16 that release under three times their relaxation energy were off by a median factor of 10, and by up to 10⁵. The other 14 were off by a median factor of about 6,000, and by up to 10¹⁰ or more, nearly all too low, as were all 7 at attractive centres.", "barriers": "Missed. The cross-sections' own had a value for only 11, which missed by 0.02 eV on average, or as much as their size. Of the 16 classical barriers on the curves, 8 were under 0.1 eV, and the rest were 0.12 to 2.3 eV. So a high barrier or a small cross-section here doesn't show that the real capture is slow."}, "known_error": "A random sample, of 69 levels of 25 defects, was repeated in HSE06 in a cell about twice as large, at one k-point. In gaps over 2 eV the levels moved by 0.3% of the gap on average, the relaxation energies by 1.5% of their mean and the barriers by 5% of theirs. In narrower gaps those were 1.3%, 7% and 27%, the last mostly in a few cases. Cross-sections typically moved under twofold, but at worst by over 10⁵ (in Ge). By the later, fuller set of those repeats, about one in nine distances between the minima, and one in seven Huang–Rhys factors, moved by 10% or more. Searching 26 crossings in all coordinates changed their barriers by about 20% of their mean, and lowered 5 by over 0.1 eV. In a small cell, VASP's HSE06 repeated 172 sums of the two relaxation energies to 0.3% of their mean in the wider gaps, and to 0.5% in the narrower. In one more it ended in another electronic state, and was 55% higher. A barrier that rests on an extended curve is rough. Searching 61 defects again, with three times the random moves, found a lower state at 7 of their 183 stable charges (4%).", "definitions": "Q is the mass-weighted distance along the straight line from the higher charge's minimum (x = 0) to the lower's (x = 1). A charge's relaxation energy is its energy at the other's structure above its own minimum. Its phonon energy is from the cell's curvature along Q about that minimum, and its Huang–Rhys factor counts the phonons in its relaxation. A barrier on the curves is the least classical energy at which the two states meet, with the carrier at its band's edge. Tunnelling or a crossing off the line can make a real activation energy far lower, and a repulsive centre's field adds to it. Marcus's is (released − λ)²/4λ, for the mean relaxation energy λ, where the two are within twofold. A capture is inverted if it releases more than the final charge's relaxation energy. Light's energies are vertical ones, between the level and that band's edge. They're given where they lie in the gap and both charges keep the carrier on the defect, and don't show that it glows. A width is at half height, for a Gaussian. It takes one vibration along the line for all those in the cell, and so is narrower than they would give wherever soft and stiff ones both take part. A cross-section is for direct capture by many phonons alone, into one final structure, and is the coefficient over √(3kT/m), with the density-of-states mass. It leaves out capture through excited or hydrogen-like states, other vibrations, Auger capture and light, so a real one can be far larger. The carrier is taken to be in its band, though many oxides trap holes by themselves. A host's atom between the sites, with an empty site beside it, has sometimes just swung aside by about 1 Å, with its bonds whole. A small v is a vacancy.", "notes_with_values_in_HSE06_unless_they_name_another_method": ["In this host HSE06 traps a hole with no defect, about 0.11 eV from its band's edge. So a defect binds one only by as much as its level is deeper than that.", "Some of these results are doubtful; see the notes after them."], "band_gap_eV": {"HSE06": 5.72, "DD-r²SCAN": 6.58, "HISS": 6.58, "r²SCAN": 4.59}, "level_above_valence_band_eV": {"HSE06": 0.54, "DD-r²SCAN": 0.95, "HISS": 0.97, "r²SCAN": -0.1}, "distance_between_the_minima_u½Å": {"HSE06": 2.66, "DD-r²SCAN": 2.71, "HISS": 2.78, "r²SCAN": 2.38}, "longest_move_of_an_atom_Å": {"HSE06": 0.17, "DD-r²SCAN": 0.18, "HISS": 0.19, "r²SCAN": 0.16}, "part_of_each_relaxation_energy_from_ions_beyond_the_cell_eV": 0.28, "states": [{"charge": 3, "net_spin_μB": 1, "structure_in_HSE06": "One H lies between the sites, with 1 N at 1.02 Å and 3 O at 1.91 to 2.09 Å. One N lies between the sites, with 1 H at 1.02 Å, 1 O at 1.33 Å and 3 Hf at 2.34 to 2.93 Å. A 3-fold site of O is empty, 1.62 Å from the H and 1.10 Å from the N. Those two atoms are 1.02 Å apart.", "relaxation_is_a_rough_one_from_an_extended_curve_in": "HSE06 and r²SCAN", "relaxation_energy_eV": {"HSE06": 1.22, "DD-r²SCAN": 1.27, "HISS": 1.45, "r²SCAN": 0.92}, "phonon_energy_meV": {"HSE06": 36, "DD-r²SCAN": 37, "HISS": 38, "r²SCAN": 33}, "Huang_Rhys_factor": {"HSE06": 29.0, "DD-r²SCAN": 30.0, "HISS": 34.0, "r²SCAN": 22.0}}, {"charge": 2, "net_spin_μB": 0, "structure_in_HSE06": "One H lies between the sites, with 1 N at 1.02 Å and 3 O at 1.97 to 2.19 Å. One N lies 0.96 Å from a 3-fold site of O, with 1 H at 1.02 Å, 1 O at 1.46 Å and 2 Hf at 2.16 to 2.27 Å. Those two atoms are 1.02 Å apart.", "relaxation_energy_eV": {"HSE06": 1.46, "DD-r²SCAN": 1.53, "HISS": 1.61, "r²SCAN": 1.23}, "phonon_energy_meV": {"HSE06": 37, "DD-r²SCAN": 38, "HISS": 38, "r²SCAN": 37}, "Huang_Rhys_factor": {"HSE06": 35.0, "DD-r²SCAN": 36.0, "HISS": 38.0, "r²SCAN": 29.0}}], "electron_capture": {"reaction": "N_O–H_i(+3) + e⁻ → N_O–H_i(+2)", "centre": "attractive", "energy_released_eV": {"HSE06": 5.18, "DD-r²SCAN": 5.63, "HISS": 5.61, "r²SCAN": 4.68}, "barrier_on_the_curves_eV": {"HSE06": "over 2.5", "DD-r²SCAN": "over 2.5", "HISS": "over 2.5"}, "Marcus's_barrier_eV": {"HSE06": "over 2.5", "DD-r²SCAN": "over 2.5", "HISS": "over 2.5", "r²SCAN": "over 2.5"}, "emitted_light_eV": {"HSE06": 3.72, "DD-r²SCAN": 4.11, "HISS": 4.0, "r²SCAN": 3.45}, "its_width_at_0_K_eV": {"HSE06": 0.62, "DD-r²SCAN": 0.63, "HISS": 0.64, "r²SCAN": 0.59}, "doubts_on_the_cross_section": "In HSE06 the capture releases over three times its relaxation energy, where one vibration gives far too little, and other routes usually take over. An attractive centre often captures much faster through its hydrogen-like states.", "direct_multiphonon_cross_section_at_300_K_cm²": {"HSE06": "under 1e-24", "DD-r²SCAN": "under 1e-24", "HISS": "under 1e-24", "r²SCAN": "under 1e-24"}, "in_HSE06": {"coupling_eV_per_u½Å": 0.0085, "coupling_taken_at": "N_O–H_i(+3)", "Sommerfeld_factor_at_300_K": 31.0}}, "hole_capture": {"reaction": "N_O–H_i(+2) + h⁺ → N_O–H_i(+3)", "centre": "repulsive", "energy_released_eV": {"HSE06": 0.54, "DD-r²SCAN": 0.95, "HISS": 0.97, "r²SCAN": -0.1}, "barrier_rests_on_an_extended_curve_in": "DD-r²SCAN and r²SCAN", "barrier_on_the_curves_eV": {"DD-r²SCAN": 0.03, "HISS": 0.05}, "Marcus's_barrier_eV": {"HSE06": 0.12, "DD-r²SCAN": 0.04, "HISS": 0.05, "r²SCAN": 0.32}, "absorbed_light_that_frees_the_carrier_eV": {"HSE06": 2.0, "DD-r²SCAN": 2.47, "HISS": 2.58, "r²SCAN": 1.13}, "doubts_on_the_cross_section": "A point charge overstates the repulsion of so heavy or weakly screened a carrier.", "direct_multiphonon_cross_section_at_300_K_cm²": {"HSE06": 4.1e-21, "DD-r²SCAN": 7.9e-20, "HISS": 4.4e-20, "r²SCAN": "under 1e-24"}, "its_range_among_the_hybrids_in_decades": 1.3, "in_HSE06": {"coupling_eV_per_u½Å": 0.038, "coupling_taken_at": "N_O–H_i(+3)", "Sommerfeld_factor_at_300_K": 6.9e-06, "coefficient_at_300_K_cm³_per_s": 2.7e-14, "cross_section_cm²": {"150 K": 2.8e-23, "450 K": 4.9e-20}, "its_activation_energy_near_300_K_eV": 0.17}}, "agreement_between_methods": {"the_level_lies": {"in the gap's lower half": "HSE06, DD-r²SCAN and HISS", "outside the gap": "r²SCAN"}, "the_lower_barrier_on_the_curves_is": {"the hole's": "HSE06, DD-r²SCAN, HISS and r²SCAN"}, "the_electron's_capture_is": {"inverted": "HSE06, DD-r²SCAN, HISS and r²SCAN"}, "the_hole's_capture_is": {"not inverted": "HSE06, DD-r²SCAN, HISS and r²SCAN"}, "range_of_λ_among_the_hybrids_as_percent_of_its_mean": 13}, "atoms_in_HSE06": {"orbital_that_takes_the_carrier": "By Löwdin's projections at x = 0.5 and one k-point, which can make like atoms differ, it has 39% on N1 (mostly p), 22% on O1 (mostly p), 11% on O3 (mostly p) and 7% on Hf3 (mostly d), and 2% on the half of the atoms that is furthest from the defect.", "bonds_and_near_distances_that_change_most_Å_from_+3_to_+2": ["Hf3–N1 2.365 → 2.164", "Hf3–O1 2.425 → 2.252", "O1–N1 1.327 → 1.459", "Hf5–O1 2.320 → 2.216", "Hf1–N1 2.342 → 2.275", "Hf6–O9 2.142 → 2.077"], "columns": "atom | place at x = 0, in Å from the defect's middle | move to x = 1, in Å | moments at x = 0 and 1, in μB | Bader charges likewise", "nearest_atoms": ["H1 | -0.47 0.58 0.35 | 0.12 -0.03 -0.04 | 0.01 0.00 | 0.42 0.38", "N1 | 0.20 -0.19 0.36 | 0.00 -0.11 -0.12 | 0.43 0.00 | -0.48 -0.83", "O1 | 0.14 -0.76 1.56 | -0.05 -0.15 0.00 | 0.28 0.00 | -0.77 -0.94", "O2 | -1.98 1.73 1.20 | 0.01 0.01 -0.01 | 0.00 0.00 | -1.41 -1.41", "O3 | 0.85 2.18 0.28 | 0.02 0.08 -0.02 | 0.09 0.00 | -1.32 -1.36", "Hf1 | 2.21 0.75 -0.41 | -0.07 -0.02 0.04 | 0.01 0.00 | 2.74 2.75", "O4 | -1.79 -0.88 -1.58 | -0.07 0.00 -0.04 | 0.02 0.00 | -1.41 -1.42", "Hf2 | -0.51 0.34 -2.75 | -0.01 -0.01 0.01 | 0.00 0.00 | 2.75 2.75", "Hf3 | -1.05 -2.16 -0.03 | 0.03 0.08 0.01 | 0.05 0.00 | 2.71 2.71", "O5 | -1.49 1.76 -1.40 | -0.01 0.01 -0.01 | 0.00 0.00 | -1.41 -1.41", "O6 | 1.23 1.25 -2.20 | -0.01 -0.01 0.00 | 0.00 0.00 | -1.37 -1.37", "O7 | -2.36 -0.83 1.05 | -0.07 0.02 -0.02 | 0.01 0.00 | -1.41 -1.41", "Hf4 | -1.45 0.36 2.73 | 0.05 -0.03 -0.06 | 0.00 0.00 | 2.77 2.77", "O8 | 2.72 -0.78 0.96 | 0.01 -0.01 0.02 | 0.00 0.00 | -1.39 -1.39", "O9 | 0.79 -2.89 0.28 | 0.01 -0.07 -0.02 | 0.01 0.00 | -1.36 -1.36", "O10 | 0.32 1.41 2.94 | 0.02 -0.02 -0.03 | 0.01 0.00 | -1.35 -1.35", "Hf5 | 1.70 -2.37 2.17 | -0.04 0.01 -0.02 | 0.00 0.00 | 2.76 2.77", "Hf6 | 1.99 -4.50 -0.47 | 0.00 0.00 0.00 | 0.00 0.00 | 2.79 2.78"]}, "curves_in_HSE06": {"columns": "x | Q in u½Å | the cell's energy in eV above its own minimum, of N_O–H_i(+3) | of N_O–H_i(+2). Brackets mark a point that the curve leaves out, as one charge's electrons are changing their state there or before it, and a dash one that wasn't obtained.", "points": ["-1.42 | -3.77 | 2.618 | 6.958", "-1.06 | -2.82 | 1.415 | 5.049", "-0.71 | -1.90 | 0.615 | 3.470", "-0.36 | -0.97 | 0.154 | 2.190", "0.00 | 0.00 | 0.000 | 1.173", "0.25 | 0.66 | 0.066 | 0.660", "0.50 | 1.33 | 0.256 | 0.293", "0.75 | 1.99 | 0.544 | 0.073", "1.00 | 2.66 | (0.862) | 0.000", "1.34 | 3.57 | (1.080) | 0.142", "1.71 | 4.54 | – | 0.605", "2.07 | 5.50 | – | 1.407", "2.44 | 6.50 | – | 2.609"]}, "host_crystal": {"primitive_cell_Å": ["5.1136 0.0000 -0.0068", "0.0000 5.1816 0.0000", "-0.8647 0.0000 5.2237"], "supercell_matrix": [[-1, 2, -1], [1, 2, 1], [2, -1, -1]], "nearest_image_Å": 12.4, "means_over_directions_in_r²SCAN": {"optical_permittivity": 4.55, "static_permittivity": 17.6, "mean_longitudinal_optical_phonon_meV": 83}, "masses_of_one_band_and_valley_in_HSE06": {"electron": {"density_of_states": 1.6, "harmonic_mean": 1.3}, "hole": {"density_of_states": 3.1, "harmonic_mean": 2.7}}}, "notes_on_the_results": {"notes_with_values_in_HSE06_unless_they_name_another_method": ["This N_O–H_i(+3) lies 0.29 eV above the lowest that was found at that charge, and so is metastable. The level between the two charges' lowest states is at 0.83 eV from the valence band's edge.", "In N_O–H_i(+3), N has left its site.", "N_O–H_i(+3) is never the lowest charge (a negative U), by at least 0.15 eV: +5 and +2 are equal at 0.98 eV from the valence band's edge.", "In the search for starts this pair at +3 lay above its separated parts at every Fermi level, so there it isn't bound, and would last only while they can't move.", "In DD-r²SCAN the carrier changes its orbital on the defect between the minima. The curves keep to one orbital, so barriers beyond that change are less sure.", "In r²SCAN the level lies outside the gap, so one of the two charges would give up its carrier to a band.", "With no defect, this host traps two holes in HSE06 as an O–O bond, and this level is little deeper than that, if at all. "]}, "run_times": ["HSE06 relaxation and search for lower electronic states in our DFT code, 4 runs (145 atoms): 32 to 44 s each on one H200.", "HSE06 in our DFT code: both charges' relaxations, the points of both curves, and the searches for lower electronic states (145 atoms): 225 s on one H200.", "HSE06 relaxation of the perfect supercell, and band edges in the primitive cell, in our DFT code (144 atoms): 19 s on one H200.", "HSE06 electron–phonon couplings with the band edges in our DFT code (145 atoms): 162 s on one H200.", "DD-r²SCAN in our DFT code: both charges' relaxations, the points of both curves, and the searches for lower electronic states (145 atoms): 264 s on one H100.", "DD-r²SCAN relaxation of the perfect supercell, and band edges in the primitive cell, in our DFT code (144 atoms): 17 s on one H200.", "HISS in our DFT code: both charges' relaxations, the points of both curves, and the searches for lower electronic states (145 atoms): 299 s on one H200.", "HISS relaxation of the perfect supercell, and band edges in the primitive cell, in our DFT code (144 atoms): 49 s on one H200.", "r²SCAN in our DFT code: both charges' relaxations, the points of both curves, and the searches for lower electronic states (145 atoms): 1,008 s on 32 vCPUs (AMD EPYC).", "r²SCAN relaxation of the perfect supercell, and band edges in the primitive cell, in our DFT code (144 atoms): 20 s on 32 vCPUs (AMD EPYC)."]}